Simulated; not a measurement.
{"material": "amorphous Ge₃₀Si₁₇S₃₀Te₂₃", "family": "selector and phase-change alloys", "design": {"base": "Ge", "second": "Si", "second_percent": 17, "third": "Te", "third_percent": 23, "fourth": "S", "fourth_percent": 30}, "nominal_atomic_percent": {"Ge": 30.0, "S": 30.0, "Si": 17.0, "Te": 23.0}, "method": "A learned potential (a NEP) cooled 6 melts of about 100 atoms (starting temperature 1200 K) at 0.7 K/ps, under 0.3 GPa, and another, PET-MAD, annealed them. r²SCAN+rVV10 then relaxed each glass's atoms and volume at 0 K. The melts were cooled under a load, which was chosen to bring six trial glasses near their measured densities. So fast a quench leaves more disorder than a real glass has, and the composition may really crystallise or unmix. VASP then calculated the cells in r²SCAN+rVV10 at one k-point, without spin. A cell counts as relaxed if no force is over 0.15 eV/Å. A learned potential proposes how the ions follow a strain or a field, and directions in which it slides are pinned. That can leave one cell's modulus a fifth too high. The moduli are Voigt's averages, an upper bound. Neighbours are counted within 0.4 Å of the sum of their covalent radii but not across four-membered rings, and their means are over the atoms. The mean bond length averages each kind of bond's median. The formation energy is from the elements' crystals and molecules, whose runs had their own cutoff and k-meshes, with no correction. The electrons' responses are plain r²SCAN's. The spectrum is of independent electrons on a finer mesh, with the empty bands raised by HSE06's shift. Tauc's line is fitted where α is 100,000 to 400,000 per cm. The index is at 1550 nm, from that spectrum alone. The index leaves out the defects' absorption, below the Tauc gap or under 0.25 eV in r²SCAN. A nearly gapless cell's index can be a fifth from the others'.", "check_against_measurements": {"summary": "Against measurements on chalcogenide films and glasses, this method's mean error, and its root-mean-square error in a change, were: density 3% low and 4% (32 cases, and 1 with no value); Young's modulus 14% low and 20% (32 cases); index 7% high and 11% (18 cases); dielectric constant κ 4% high and 24% (8 cases, and 2 with no value); Tauc gap 22% low and 29% (27 cases). Over amorphous materials of all sorts, they were 1% high and 2% for 50 bond lengths, and 1% high and 13% for 53 coordination numbers. Between like materials the Tauc gap did no better than predicting no change. There were too few cases to judge dielectric constant κ. No formation energy or thermal conductivity was compared.", "properties": {"density": {"bar": "met", "least_change_taken_as_resolved": "10%"}, "Young's modulus": {"bar": "missed, with an error in a change of 20%, against a bar of 13% and 44% for predicting no change", "least_change_taken_as_resolved": "22%"}, "refractive index": {"bar": "missed, with an error in a change of 11%, against a bar of 3.5% and 22% for predicting no change", "least_change_taken_as_resolved": "13%"}, "mean bond length": {"bar": "missed, with an error in a change of 2.7% among films, against a bar of 2% and 22% for predicting no change", "least_change_taken_as_resolved": "4%"}, "mean coordination number": {"bar": "missed, with an error in a change of 13% (15% among films), against a bar of 10% and 69% for predicting no change", "least_change_taken_as_resolved": "17%"}}, "failed": {"Tauc gap, between like materials": "an error in a change of 29%, against a bar of 9% and 24% for predicting no change"}}, "remarks": ["Tauc's line is fitted to the cells' mean r²SCAN spectrum of independent electrons, raised by that much, where α is 100,000 to 400,000 cm⁻¹."], "density_g_per_cm3": {"mean": 3.804, "standard_error": 0.033, "cells": 6}, "youngs_modulus_gpa": {"mean": 23.716, "standard_error": 1.299, "cells": 6}, "refractive_index": {"mean": 3.173, "standard_error": 0.076, "cells": 4}, "static_dielectric_constant": {"mean": 12.378, "standard_error": 0.081, "cells": 2}, "tauc_gap_ev": {"mean": 0.941, "standard_error": 0.087, "cells": 4}, "mean_coordination": {"mean": 2.947, "standard_error": 0.011, "cells": 6}, "mean_bond_length_angstrom": {"mean": 2.427, "standard_error": 0.003, "cells": 6}, "formation_energy_ev_per_atom": {"mean": -0.199, "standard_error": 0.005, "cells": 6}, "reuss_lower_bound_on_youngs_modulus_gpa": 20.318, "neighbours": {"Ge": {"Ge": {"number": 1.556, "median_distance_angstrom": 2.52}, "S": {"number": 0.444, "median_distance_angstrom": 2.356}, "Si": {"number": 0.161, "median_distance_angstrom": 2.423}, "Te": {"number": 1.511, "median_distance_angstrom": 2.683}}, "S": {"Ge": {"number": 0.444, "median_distance_angstrom": 2.356}, "Si": {"number": 1.594, "median_distance_angstrom": 2.14}}, "Si": {"Ge": {"number": 0.284, "median_distance_angstrom": 2.423}, "S": {"number": 2.814, "median_distance_angstrom": 2.14}, "Si": {"number": 0.333, "median_distance_angstrom": 2.352}, "Te": {"number": 0.569, "median_distance_angstrom": 2.532}}, "Te": {"Ge": {"number": 1.971, "median_distance_angstrom": 2.683}, "Si": {"number": 0.42, "median_distance_angstrom": 2.532}}}, "spectrum": {"note": "Near and below the gap it includes the defect states that so fast a quench leaves.", "photon_energy_ev": [0.4, 0.9, 1.4, 1.9, 2.4, 2.9, 3.4, 3.9], "epsilon_2": [0.0, 1.719, 2.743, 4.041, 5.032, 6.907, 8.338, 8.919]}, "notes_on_the_results": {"remarks": ["Cell 1 gave no response to a field. Its ε∞ was very uneven or far too large, as a level in the gap can make it, and is left out.", "Cell 3 gave no response to a field. Its ε∞ was very uneven or far too large, as a level in the gap can make it, and is left out.", "HSE06's highest filled and lowest empty levels at Γ, which may be a defect's, lie 0.76, 1.04, 0.87, 0.86 eV apart in the cells. It puts the six levels on each side of the gap 0.36 eV further apart, on average, than r²SCAN does.", "The cells' own indices are 3.230, 3.043, 3.357, 3.054, and those cells' mean density is 3.781 g/cm³."]}, "run_times": ["melt and quench on a learned NEP in LAMMPS, and an anneal on PET-MAD-S 1.6, 6 runs (100 atoms): 1,323 to 1,608 s each on 4 vCPUs (AMD EPYC).", "r²SCAN+rVV10 relaxation in VASP, 6 runs (100 atoms): 512 to 960 s each on 16 vCPUs (AMD EPYC, Intel Xeon).", "r²SCAN response to a field in VASP, 4 runs (100 atoms): 2,075 to 3,608 s each on 16 vCPUs (AMD EPYC, Intel Xeon).", "r²SCAN+rVV10 force constants in VASP, 4 runs (100 atoms): 386 to 826 s each on 16 vCPUs (AMD EPYC, Intel Xeon).", "r²SCAN+rVV10 elastic constants in VASP, 6 runs (100 atoms): 671 to 1,680 s each on 16 vCPUs (AMD EPYC, Intel Xeon).", "HSE06 levels in VASP, 4 runs (100 atoms): 147 to 284 s each on 16 vCPUs (AMD EPYC, Intel Xeon).", "r²SCAN optical spectrum in VASP, 4 runs (100 atoms): 436 to 946 s each on 16 vCPUs (AMD EPYC, Intel Xeon)."]}